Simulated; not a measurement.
{"formula": "Sc2ZrPt2", "space_group": "P4/mbm", "property": "optical response and colour of a metal", "method": {"name": "r²SCAN", "program": "dft", "known_error": "In our tests on 21 metals, its reflectance near 633 nm missed the measured one by 4 percentage points in the median, but by 19 to 28 in copper, TiN and AuAl₂, and in an earlier test by 38 in VN."}, "notes": ["The spectrum is that of independent particles, without local fields or spin–orbit coupling. The free electrons' damping isn't calculated, but taken as 0.1 eV. The transitions between bands are smeared by 0.1 eV, and their lifetimes, which would smooth peaks and dips, are left out.", "A reflectance is a flat surface's at normal incidence, and the colour is that of its mirror reflection in daylight. They and ε are means over polarisations. The film is free-standing and has that mean ε, and the sunlight is AM1.5G. The sphere is far smaller than the wavelength, and a value for a range is a mean over photon energy. The dip is the lowest clear local minimum from 390 to 750 nm, and its place is only rough.", "The lowest plasmon is taken as the first energy at which ε₁ rises through zero with an ε₂ under 2, or under 5 if that zero is sharp. The strongest peak of energy loss can lie far higher. Over 8 eV ε₁ often grazes zero, so the plasmon can be many eV wide, and another zero could have counted. Its energy hasn't been tested against measurement."], "values": {"unscreened_plasma_energy_of_free_electrons_eV": 3.13, "least_unscreened_plasma_energy_over_polarisations_eV": 3.07, "polarisation_of_plasmon_and_onset": "none, as they are those of the mean ε", "lowest_plasmon_eV": 11.8, "interband_onset_eV": null, "reflectance_percent": {"450 nm": 45, "550 nm": 57, "633 nm": 58, "650 nm": 59}, "permittivity_at_633_nm": {"ε1": -4.6, "ε2": 19}, "dip_in_reflectance": {"wavelength_nm": 400, "reflectance_percent": 39}, "interband_ε2": {"0.5 eV": 75, "0.75 eV": 47, "1 eV": 51, "1.25 eV": 34, "1.5 eV": 35, "2 eV": 19, "3 eV": 10, "5 eV": 8.0}, "plasmonic_quality_−ε1/ε2_at_633_nm": 0.24, "colour_CIELAB": {"L*": 80, "a*": -2, "b*": 11, "C*": 11}, "sunlight_absorbed_by_an_opaque_piece_percent": 40, "daylight_through_a_10_nm_film_percent": 27, "width_of_hyperbolic_range_eV": 0.0, "absorption_of_a_small_sphere_in_water_um2_per_um3": {"400 to 700 nm": 19, "700 to 1350 nm": 4.2}, "mean_interband_ε2_from_800_to_2500_nm": 45}, "structure": {"cell": {"a": 7.272, "c": 3.728}, "sites": [["Sc", "4g", 0.1621, 0.6621, 0], ["Zr", "2b", 0, 0, 0.5], ["Pt", "4h", 0.362, 0.862, 0.5]], "relaxed_in": "r²SCAN", "starting_structure": "a calculated one from the Alexandria database"}, "ground_state": {"method": "r²SCAN", "program": "dft", "energy_above_hull_meV_per_atom": 102, "magnetic_order": "none"}, "notes_on_the_results": {"notes": ["The free electrons' plasma energy is 3.13 eV (3.1 across c and 3.3 along c). The mean ε₁ first rises through zero at 0.72 eV, but with an ε₂ of 50 that is too damped to count as a plasmon. The lowest zero that is sharp, or has little loss, is the plasmon at 11.80 eV.", "Up to 8 eV, the mean ε₂ of the transitions between bands has a local peak of 15 at 3.9 eV. It is already over 1 at 0.3 eV, the lowest energy that is looked at, so no onset is given. A clear window, in which it stays under 1 just above the plasmon, is looked for only where the plasmon lies under 5 eV.", "At 633 nm, depending on the polarisation, it reflects 59% across c and 55% along c, a contrast of 4 points.", "Between 0.5 and 5 eV, a small sphere of it in water absorbs with its most prominent peak at 2.88 eV, where its cross-section for each volume is 27 μm² per μm³ and ε is −0.58 + 8.9i for the polarisation that absorbs most. By 5 eV that cross-section has risen further, to 66. The sphere's plasmon needs ε₁ near −3.5 and a small ε₂.", "From 0.65 eV to 0.79 eV, ε₁ is negative for one polarisation and positive for another, and that is the widest of several such stretches. But to count as hyperbolic it has to be larger in size than ε₂ in both, and no such range is 0.05 eV wide. Within that stretch it comes nearest at 0.69 eV, where ε is −7.7 + 56i across c and 6.3 + 45i along c."]}, "run_times": {"this_property": ["r²SCAN single point with independent-particle optics (10 atoms, 300 k-points, 150-point k-mesh for the optics, 179 bands, k·p interpolation between the k-points): 85 s on 4 vCPUs (Intel Xeon)."]}}